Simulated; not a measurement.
{"formula": "YNi2B2C", "space_group": "I4/mmm", "property": "the elastic constants, and the bulk, shear and Young's moduli", "method": {"name": "small strains, starting from the crystal as relaxed in vdW-DF3-opt2", "program": "VASP 6.6.1", "run_in": "vdW-DF3-opt2", "as_run": ["VASP strained the relaxed crystal, in vdW-DF3-opt2."], "in_general": "The cell is strained slightly along each independent direction, its atoms are relaxed, and the elastic constants are read from the stresses, in the ground state's own method and magnetic order. The moduli are Hill's means for a dense polycrystal at 0 K. They say how a perfect crystal gives at first, and nothing of when it yields or breaks. Our DFT code, VASP or ABINIT gives the forces and stresses, and our own scripts fit the constants to them. Outside our DFT code they also relax the atoms, and they correct VASP's stress for its cutoff."}, "notes": ["VASP strained the relaxed crystal, in vdW-DF3-opt2."], "values": {"bulk_modulus_in_GPa": 192, "shear_modulus_in_GPa": 76, "Young's_modulus_in_GPa": 202}, "structure": {"cell": {"a": 3.527, "c": 10.35}, "sites": [["Y", "2a", 0, 0, 0], ["Ni", "4d", 0, 0.5, 0.25], ["B", "4e", 0, 0, 0.3559], ["C", "2b", 0, 0, 0.5]], "relaxed_in": "vdW-DF3-opt2", "starting_structure": "a calculated one from the Materials Project"}, "notes_on_the_results": {"notes": ["Elastic constants in GPa (atoms relaxed under strains of about 2%, x along a and y in the plane of a and b): C₁₁ = 289, C₁₂ = 144, C₁₃ = 146, C₃₃ = 275, C₄₄ = 62.8, C₆₆ = 131.", "A polycrystal, by Hill's mean: bulk modulus 192 GPa, shear modulus 76.2 GPa, Young's modulus 202 GPa, Poisson's ratio 0.32."]}, "run_times": {"this_calculation": ["The learned potential PET-OMat, finite-difference Hessian to precondition DFT's relaxation, 4 runs (6 atoms): 8 to 9 s each on 4 vCPUs (AMD EPYC), summing to 33 s.", "VASP, vdW-DF3-opt2 relaxation in a fixed cell for the elastic constants, 4 runs (6 atoms, 19×19×19 k-mesh): from 23 min to 65 min (both of those: 3 steps) on 16 vCPUs (Intel Xeon), summing to 2.9 h.", "Together these used 46 vCPU-hours."]}}